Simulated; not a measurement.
{"formula": "Sc3AgGa", "space_group": "Cmcm", "property": "relaxed structure and formation energy", "method": {"name": "r²SCAN", "program": "dft", "known_error": "On alloys and other crystals with few anions or none in our tests, it missed measured formation enthalpies by 0.05 eV per atom and volumes by 1.5% on average. Its competing phases and elements may have used any of our builds. Put on one zero, their energies agreed within 0.13 meV per atom in nine of ten, but about one magnetic run in fifty ended in another state."}, "notes": ["A learned potential took the relaxation's first steps, and DFT finished it. No distortion of lower symmetry was looked for, except any that an order of spins or orbitals brings, so the crystal may be unstable against one.", "The hull is built from a list of measured and predicted phases of these elements, in the same method. Most of those were relaxed by a learned potential and then loosely by DFT, which in a few left the potential's cell as it was.", "In our tests the cohesive energies of 22 transition metals missed by 0.4 eV per atom on average, and a compound carries its elements' errors in proportion.", "The states at the Fermi level are averaged over about 0.1 eV.", "A label such as Sc1 counts that element's sites, in the structure's order.", "The formation energy is relative to hcp Sc (ferromagnetic in r²SCAN, unlike the real metal; the moments lower that metal by about 40 meV per Sc atom), fcc Ag and α-Ga.", "Our list of phases has no other structure of this formula, so none was compared.", "r²SCAN can give a metal moments that are too large, or that the real one lacks, and can choose the wrong order."], "caution": "Some of these results are doubtful; see the notes after them.", "structure": {"cell": {"a": 4.803, "b": 17.84, "c": 4.804}, "sites": [["Sc", "4c", 0, 0.0601, 0.25], ["Sc", "4c", 0, 0.2495, 0.25], ["Sc", "4c", 0, 0.4383, 0.25], ["Ag", "4c", 0, 0.6524, 0.25], ["Ga", "4c", 0, 0.8457, 0.25]], "relaxed_in": "r²SCAN", "before_relaxation": {"source": "a calculated one from the Alexandria database", "space_group": "Cmcm", "cell": {"a": 4.796, "b": 18.121, "c": 4.798}, "sites": [["Sc", "4c", 0, 0.0596, 0.25], ["Sc", "4c", 0, 0.2495, 0.25], ["Sc", "4c", 0, 0.4387, 0.25], ["Ag", "4c", 0, 0.6549, 0.25], ["Ga", "4c", 0, 0.845, 0.25]]}}, "values": {"formation_energy_eV_per_atom": -0.385, "energy_above_hull_meV_per_atom": 48, "cohesive_energy_eV_per_atom": 3.94, "band_gap_eV": 0.0, "states_at_fermi_level_per_eV_per_atom": 0.64, "unenhanced_sommerfeld_coefficient_mJ_per_K2_per_mol_of_atoms": 1.52, "density_g_per_cm3": 5.04, "volume_Å3_per_atom": 20.58, "magnetic_order": "ferromagnetic", "kind_of_order_is_decided_in_this_method": false, "net_moment_μB_per_formula_unit": 1.5, "dimensions_of_bonding": 3, "is_polar": false, "nearest_neighbours_Å": {"Sc–Ag": 2.9, "Sc–Ga": 2.91}, "neighbours": {"Sc1": "2 Ag at 2.91 Å, 2 Ga at 2.93 Å and 9 Sc at 3.22 to 3.40 Å", "Sc2": "4 Ga (2 at 2.94 and 2 at 2.95 Å), 4 Ag (2 at 2.96 and 2 at 2.97 Å) and 6 Sc (1 at 3.37, 1 at 3.38 and 4 at 3.40 Å)", "Sc3": "2 Ag at 2.90 Å, 2 Ga at 2.91 Å and 9 Sc at 3.24 to 3.40 Å", "Ag": "8 Sc at 2.90 to 2.97 Å and 5 Ga (4 at 3.40 and 1 at 3.45 Å)", "Ga": "8 Sc at 2.91 to 2.95 Å and 5 Ag (4 at 3.40 and 1 at 3.45 Å)"}, "lowest_mixture_of_other_formulas": [{"formula": "Sc3Ga2", "space_group": "I4/mcm", "share_of_atoms": 0.5, "formation_energy_eV_per_atom": -0.643, "structure_is_from": "the Materials Project"}, {"formula": "Sc2Ag", "space_group": "Fd-3m", "share_of_atoms": 0.3, "formation_energy_eV_per_atom": -0.195, "structure_is_from": "Alexandria"}, {"formula": "ScAg", "space_group": "Pm-3m", "share_of_atoms": 0.2, "formation_energy_eV_per_atom": -0.266, "structure_is_from": "the Materials Project"}], "energy_above_that_mixture_meV_per_atom": 48}, "notes_on_the_results": {"notes": ["The magnetic order is undecided, since the lowest states are too close to rank with confidence."]}, "run_times": {"relaxation_and_ground_state": ["The learned potential PET-MAD, first guess at the structure, which DFT may not use (10 atoms): 14 s on 4 vCPUs (AMD EPYC).", "r²SCAN single point, 5 runs: from 16 s (10 atoms, 48 k-points, spin-polarised) to 48 s (10 atoms, 216 k-points, spin-polarised, light settings) on 4 vCPUs (AMD EPYC), summing to 2.4 min.", "r²SCAN single point, 17 runs (spin-polarised): from 9 s (10 atoms, 280 k-points, light settings) to 89 s (40 atoms, 72 k-points, light settings) on 16 vCPUs (AMD EPYC), summing to 9.4 min.", "r²SCAN relaxation, 3 runs (spin-polarised, 5 steps): from 23 s (10 atoms, 196 k-points) to 30 s (20 atoms, 112 k-points) on 16 vCPUs (AMD EPYC), summing to 78 s.", "r²SCAN single point, 3 runs (10 atoms, 216 k-points, spin-polarised, light settings): 2.9 to 4.7 min each on 4 vCPUs (AMD EPYC), summing to 12 min.", "r²SCAN single point, 4 runs (20 atoms, spin-polarised, light settings): from 58 s (140 k-points) to 93 s (108 k-points) on 16 vCPUs (AMD EPYC), summing to 4.8 min.", "r²SCAN single point with band energies (10 atoms, 400 k-points, bands at 202 k-points, spin-polarised): 16 s on 16 vCPUs (AMD EPYC).", "Together these used 5.1 vCPU-hours."]}}